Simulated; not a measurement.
{"formula": "Ba6Pt2Se", "space_group": "R3", "property": "orbital make-up of the electronic states", "method": {"name": "r²SCAN, with Löwdin's projections of the states", "program": "our DFT code", "known_error": "In our tests on 61 crystals, our DFT code and VASP agreed within 0.05 eV on a centre and 1 point on a share nine times in ten, but another choice of orbitals often changes a share by 10 to 60% of itself, and typically moves a centre by 0.1 eV, or by 0.3 for an early metal's d and 0.7 for a metal's p."}, "notes": ["Our DFT code projects the states on free atoms' orbitals, made orthogonal by Löwdin's method, and our own script averages over energy, so counts and shares are approximate.", "A shell's centre is the mean energy of the middle 80% of its filled states, over all its element's atoms, and its marks are the means around their 10% and 90% points. Its count includes its share of the bonds, so a formally empty shell has one too.", "Energies are from the Fermi level, and states are counted down to −12 eV, or −17 for Ba 5p and Se 4p. A shell may have gaps between its marks, so its centre is a mean and needn't be a level. Weight in a distant band can pull a mark far out, and the centre too.", "Densities of states are of both spins, and are converged to about 5%, except beside narrow peaks and in dips. Those at the Fermi level are averaged over about 0.1 eV, so beside a steep edge they take in its tail.", "The rest of the states lies in shells that aren't named, such as most elements' outer s, or in no orbital, as between the atoms. Most metals' empty p shells aren't projected on, so their neighbours' counts and shares take in part of that weight.", "The empty d shell of Ba is projected on for the shares, and not for the counts.", "The d shell of Ba is wide enough to take in part of the neighbours' states, so its weight at the Fermi level can be too high.", "These states are calculated without spin–orbit coupling, which would split Ba 5p, Pt 5d and Se 4p."], "structure": {"cell": {"a": 7.959, "c": 22.79}, "sites": [["Ba", "9b", 0.0025, 0.3412, 0], ["Ba", "9b", 0.0089, 0.6979, 0.5031], ["Pt", "3a", 0, 0, 0.4132], ["Pt", "3a", 0, 0, 0.5911], ["Se", "3a", 0, 0, 0.9183]], "relaxed_in": "r²SCAN", "starting_structure": "a calculated one from the Alexandria database"}, "values": {"filled_shells": {"Ba 5p": {"electrons_per_atom": 6.0, "centre_eV": -14.38, "lower_mark_eV": -14.6, "upper_mark_eV": -14.2}, "Pt 5d": {"electrons_per_atom": 9.5, "centre_eV": -2.91, "lower_mark_eV": -3.2, "upper_mark_eV": -2.7}, "Se 4p": {"electrons_per_atom": 5.5, "centre_eV": -3.39, "lower_mark_eV": -3.8, "upper_mark_eV": -2.6}}, "states_at_the_fermi_level_per_eV_per_atom": 0.75, "mean_states_per_eV_per_atom_in_ranges_from_the_fermi_level": {"−1.5 to 0 eV": 0.44, "−0.3 to 0 eV": 0.74, "0 to 0.3 eV": 0.75, "0 to 1.5 eV": 1.19}, "shares_at_the_fermi_level_percent": {"Ba 5d": 67, "Se 4p": 2, "Pt 5d": 2, "the rest": 29}, "states_at_the_fermi_level_per_eV_per_atom_of_its_element": {"Ba 5d": 0.76, "Pt 5d": 0.063, "Se 4p": 0.14}}, "ground_state": {"method": "r²SCAN", "program": "our DFT code", "energy_above_hull_meV_per_atom": 94, "magnetic_order": "none"}, "notes_on_the_results": {"notes": ["Within 1.5 eV of the Fermi level the density of states, per eV and atom and averaged over about 0.1 eV, is highest (1.98) at +1.10 eV. Unaveraged, it is under 0.002, as in a gap or a very light band, from about −2.53 to −1.13 eV."]}, "run_times": {"this_property": ["Our DFT code, r²SCAN single point with density of states, 2 runs (9 atoms, 6×6×6 k-mesh, 10×10×10 k-mesh for the density of states): 45 to 49 s each on 16 vCPUs (AMD EPYC).", "Of these, the runs added for the analysis of the shells (methods run: r²SCAN) used 13 vCPU-minutes.", "Of these, the runs added for the analysis of the Fermi level (methods run: r²SCAN) used 12 vCPU-minutes.", "A calculation may also rest on runs that weren't added for it."]}}